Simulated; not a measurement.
{"formula": "Ni4GaSn", "space_group": "Pmc2_1", "property": "electric field gradients and quadrupole couplings", "method": {"name": "r²SCAN", "program": "our DFT code", "known_error": "In our tests on 74 crystals, 83 quadrupole couplings of various elements lay typically 10% from the measured ones, and within 25% four times in five, though small ones can be far off."}, "notes": ["The gradients are for atoms at rest. Vzz is the tensor's principal value of largest size. A coupling is the size of eQVzz/h, for the isotope's tabulated quadrupole moment Q (Stone, IAEA, INDC(NDS)-0833, 2021). A site's number counts its element's sites in the structure's order.", "Spin–orbit coupling is left out, which can move the gradients at and beside Sn. In our tests it moved some heavy elements' by next to nothing, and Bi's in Bi₂Se₃ by over half.", "The gradient at Ni1, Ni2, Ni3 and Ni4 is less sure than the known error says. In our repeats of gradients over 0.3 × 10²¹ V/m² that passed our other checks, our DFT code's and VASP's sizes differed by over a quarter at 17 of 48 sites of Ni and 12 of 44 of Ir, against 4% of all others."], "caution": "Some of these results are doubtful; see the notes after them.", "structure": {"cell": {"a": 3.838, "b": 7.592, "c": 5.146}, "sites": [["Ni", "2a", 0, 0.0196, 0], ["Ni", "2a", 0, 0.3341, 0.448], ["Ni", "2b", 0.5, 0.1943, 0.7573], ["Ni", "2b", 0.5, 0.4807, 0.1537], ["Ga", "2a", 0, 0.355, 0.911], ["Sn", "2b", 0.5, 0.15, 0.2691]], "relaxed_in": "r²SCAN", "starting_structure": "a guess, made by putting other elements into a structure that a learned potential had relaxed, and scaling its cell"}, "values": {"sites": {"Ni1": {"Vzz_1e21_V_per_m2": -2.88, "asymmetry": 0.08, "isotope": "61Ni", "quadrupole_coupling_size_MHz": 11.3, "highest_NQR_line_MHz": 5.64}, "Ni2": {"Vzz_1e21_V_per_m2": 2.43, "asymmetry": 0.25, "isotope": "61Ni", "quadrupole_coupling_size_MHz": 9.5, "highest_NQR_line_MHz": 4.8}, "Ni3": {"Vzz_1e21_V_per_m2": 2.45, "asymmetry": 0.03, "isotope": "61Ni", "quadrupole_coupling_size_MHz": 9.59, "highest_NQR_line_MHz": 4.8}, "Ni4": {"Vzz_1e21_V_per_m2": -1.81, "asymmetry": 0.02, "isotope": "61Ni", "quadrupole_coupling_size_MHz": 7.1, "highest_NQR_line_MHz": 3.55}, "Ga": {"Vzz_1e21_V_per_m2": 5.58, "asymmetry": 0.24, "Vzz_axis": "at 65° to its shortest bond (to Ni)", "isotope": "69Ga", "quadrupole_coupling_size_MHz": 23.1, "highest_NQR_line_MHz": 11.7}, "Sn": {"Vzz_1e21_V_per_m2": 6.7, "asymmetry": 0.04}}}, "ground_state": {"method": "r²SCAN", "program": "our DFT code", "energy_above_hull_meV_per_atom": 61, "magnetic_order": "none"}, "notes_on_the_results": {"notes": ["By Löwdin's projections, Ga's p orbital along the axis of Vzz holds 0.79 electrons, and the two across it 0.91 each on average. These counts move charge from anions to cations, so they compare only between sites with like neighbours, and to about 0.03 electron. In our tests an imbalance of under 0.2 electron followed the gradient poorly.", "At Ni1, Ni2, Ni3, Ni4 and Sn, a coarser mesh of k-points may change the gradient by up to a quarter, or by 0.04 × 10²¹ V/m² where it is small."]}, "run_times": {"this_property": ["Our DFT code, r²SCAN single point with electric field gradients (12 atoms, 1,188 k-points): 1.7 min on 16 vCPUs (Intel Xeon).", "Our DFT code, r²SCAN single point with electric field gradients (12 atoms, 600 k-points): 3.3 min on 4 vCPUs (Intel Xeon).", "Our DFT code, r²SCAN single point (12 atoms, 600 k-points): 5.3 min on 4 vCPUs (Intel Xeon).", "Together these used 61 vCPU-minutes."]}}